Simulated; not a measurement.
{"formula": "Ba4Nb4O11", "space_group": "Cmmm", "property": "magnetic moments under pressure", "method": {"name": "r²SCAN, from cells of slightly less and more volume with the shape and atoms relaxed, at 0 K", "program": "dft", "known_error": "In our tests of r²SCAN on three strongly magnetic metals, the net moment's fall with pressure was within 12% of the measured one in two of them, but three times too small in YFe₂, and in 29 crystals whose d ln m/d ln V was 1 or more, another meta-GGA found no magnetic order in half, and typically differed by a factor of two in the rest."}, "notes": ["The remaining notes are on the crystal's structure and ground state.", "Without a U, r²SCAN can turn an insulating oxide or halide with moments into a metal.", "r²SCAN can give a metal moments that are too large, or that the real one lacks, and can choose the wrong order."], "caution": "The crystal's structure or ground state is in some doubt; see the notes after the results.", "structure": {"cell": {"a": 8.184, "b": 8.239, "c": 8.186}, "sites": [["Ba", "8o", 0.2508, 0, 0.2497], ["Nb", "4i", 0, 0.2503, 0], ["Nb", "4j", 0, 0.2506, 0.5], ["O", "2a", 0, 0, 0], ["O", "2b", 0.5, 0, 0], ["O", "2c", 0.5, 0, 0.5], ["O", "4e", 0.25, 0.25, 0], ["O", "4f", 0.25, 0.25, 0.5], ["O", "8n", 0, 0.2467, 0.2512]], "relaxed_in": "r²SCAN", "starting_structure": "a calculated one from the Open Quantum Materials Database"}, "values": {"log_moment_slope_with_log_volume": 1.24, "hydrostatic_bulk_modulus_GPa": 156}, "ground_state": {"method": "r²SCAN", "program": "dft", "energy_above_hull_meV_per_atom": 93, "magnetic_order": "antiferromagnetic", "kind_of_order_is_decided_in_this_method": false}, "notes_on_the_results": {"notes": ["With 2% less and more volume (steps of 0.02 in ln V), and the shape and atoms relaxed, in the same magnetic order, the pressure changes by +3.28 and −2.98 GPa, which is a bulk modulus of 156 GPa. Each 1% of volume changes a by 0.25%, b by 0.49% and c by 0.26%.", "The integral of the spin density's size, which is 0.08 μB per atom, changes by −2.06% when squeezed and by +2.91% when stretched, so d ln m/d ln V is 1.24.", "The remaining notes are on the crystal's structure and ground state.", "The magnetic order is undecided, since the lowest states are too close to rank with confidence."]}, "run_times": {"this_property": ["r²SCAN relaxation in a fixed cell, 6 runs (38 atoms, 200 k-points, spin-polarised): from 1.9 min (3 steps) to 6.9 min (4 steps) on 16 vCPUs (Intel Xeon), summing to 32 min."]}}